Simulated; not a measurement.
{"formula": "Ba3Hf2TiO9", "space_group": "P-3m1", "property": "surface energy and band edges", "of": {"face": "(0 1 -1 1)", "terminations": ["Ba3O3, with Hf2TiO6 at 2.06 Å beneath it as cut", "Hf2TiO6, with Ba3O3 at 2.06 Å beneath it as cut"]}, "method": {"name": "r²SCAN on a slab, with HSE06 for the band edges that are marked so", "program": "dft", "known_error": "In our tests on ten faces, ionisation energies were on average 0.4 eV off in HSE06 and 0.8 in r²SCAN, and up to 1.1 and 1.7 too low (MgO), and seven faces' affinities 0.3 and 0.4 eV off on average, and up to 0.9 and 1.2; the surface energy is untested."}, "notes": ["The band edges are the crystal's own, and leave out the face's states in the gap, which either side may hold.", "The cut breaks 23.6 Ba–O (2.89 to 2.93 Å), 3.9 Hf–O (2.08 to 2.10 Å) and 2.0 Ti–O (1.99 Å) bonds per nm², for the two new faces together.", "The slab's two sides differ, so its energy and stress are their means, and any pair of numbers is in the order of the terminations.", "The slab is bare and stoichiometric. A learned potential (PET-OMat) chose its cut and starting positions, from which r²SCAN relaxed it, with its middle held. A reconstruction may have been missed.", "The values leave out spin–orbit coupling.", "The remaining notes are on the crystal's structure and ground state.", "In a wide-gap oxide of Ti, V, Nb, Ta, Mo or W, the gap in r²SCAN is typically 0 to 15% below the measured edge of absorption, by our tests."], "values": {"mean_surface_energy_J_per_m2": 1.19, "ionisation_energy_eV": [3.66, 6.25], "electron_affinity_eV": [0.54, 3.14], "ionisation_energy_hse06_eV": [4.33, 6.86], "electron_affinity_hse06_eV": [0.12, 2.65], "filled_surface_states_above_valence_top_eV": 1.01, "mean_tensile_surface_stress_averaged_over_directions_N_per_m": 2.1, "outer_atoms_move_out_from_slab_middle_A": [{"O": -0.02, "Ba": -0.12}, {"Hf": -0.08, "O": -0.05, "Ti": -0.19}]}, "structure": {"cell": {"a": 5.816, "c": 7.128}, "sites": [["Ba", "1a", 0, 0, 0], ["Ba", "2d", "1/3", "2/3", 0.3363], ["Hf", "2d", "1/3", "2/3", 0.8284], ["Ti", "1b", 0, 0, 0.5], ["O", "3e", 0.5, 0, 0], ["O", "6i", 0.162, 0.838, 0.6606]], "relaxed_in": "r²SCAN", "starting_structure": "a calculated one from the Alexandria database", "slab": {"atoms": 75, "thickness_A": 20.6, "surface_cell": {"a": 5.82, "b": 9.2, "gamma": 108.4}}}, "ground_state": {"method": "r²SCAN", "program": "dft", "energy_above_hull_meV_per_atom": 5, "magnetic_order": "none"}, "run_times": {"this_property": ["The learned potential PET-OMat, first guess at the structure, which DFT may not use (15 atoms): 8 s on 4 vCPUs (Intel Xeon).", "The learned potential PET-OMat, screening and relaxations of candidate slabs, 4 runs (at most 128 atoms): from 45 s (1 face) to 7.4 min (13 faces) on 16 vCPUs, summing to 11 min.", "r²SCAN single point, 12 runs (cell with vacuum): from 15 s (45 atoms, 6 k-points) to 83 s (75 atoms, 16 k-points) on 16 vCPUs, summing to 7.8 min.", "r²SCAN single point, 5 runs: from 23 s (15 atoms, 72 k-points) to 33 s (15 atoms, 96 k-points) on 4 vCPUs, summing to 2.4 min.", "r²SCAN relaxation in a fixed cell, 8 runs (cell with vacuum): from 27 s (45 atoms, 9 k-points, 5 steps) to 82 s (90 atoms, 6 k-points, 11 steps) on 16 vCPUs, summing to 8.1 min.", "r²SCAN single point with band energies, 4 runs (cell with vacuum): from 85 s (60 atoms, 12 k-points, bands at 29 k-points) to 2.6 min (90 atoms, 8 k-points, bands at 18 k-points) on 16 vCPUs (AMD EPYC), summing to 8.2 min.", "r²SCAN single point with band energies (15 atoms, 36 k-points, bands at 1 k-point): 12 s on 4 vCPUs (Intel Xeon).", "HSE06 single point with band energies (15 atoms, 36 k-points, bands at 1 k-point): 13 s on 16 vCPUs (AMD EPYC).", "HSE06 single point, 4 runs (cell with vacuum): from 70 s (45 atoms, 6 k-points) to 3.9 min (60 atoms, 3 k-points) on 16 vCPUs, summing to 8.7 min.", "Together these used 12 vCPU-hours.", "These runs were for 4 cuts of its faces together."]}}